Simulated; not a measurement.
{"formula": "BaSi6ON8", "space_group": "Imm2", "property": "point defect", "of": {"defect": "Al on Si's site", "site": ["Si", "4d", 0, 0.339, 0.4615]}, "method": {"name": "r²SCAN supercell at one k-point, searched from several starting structures in PBEsol, corrected for its size, and set against HSE06's band edges", "program": "VASP 6.6.1, with our DFT code for the band edges and the permittivity, and pydefect 0.10.1 for the correction", "known_error": "Twenty-four acceptors' levels were 0.26 eV from measured ones on average, and mostly too deep, and localised holes were up to 0.8 eV too deep; formation energies were 0.5 eV off for Schottky and Frenkel pairs, nearly all in halides, and a like calculation of neutral oxygen vacancies was 0.8 eV off."}, "notes": ["The remaining notes are on the crystal's structure and ground state.", "The gap in r²SCAN is typically 20 to 30% too narrow, by our tests."], "caution": "Some of these results are doubtful; see the notes after them.", "values": {"host_band_gap_eV": 5.62, "stable_charges": [0, -1], "further_charges_may_be_stable": true, "transition_levels": [{"charges": "0/-1", "above_valence_band_eV": 0.9, "below_conduction_band_eV": 4.73, "kind": "hole localised at the defect"}], "formation_energy_with_fermi_level_at_valence_band_top_eV": {"0": 2.13, "-1": 3.03}, "formation_energy_with_fermi_level_in_mid_gap_eV": 0.22, "growth_for_these_energies": {"favours_the_defect": "most", "chemical_potentials_from_elements_at_0_K_eV": {"Al": -2.23, "Si": -1.7}, "in_equilibrium_with": ["N₂ gas at 1000 K and 1 bar", "solid BaSi₇N₁₀ from the Materials Project", "solid AlN from the Materials Project", "solid Ba₂SiO₄ from the Materials Project"]}, "unpaired_electrons": {"0": 1, "-1": 0}, "capture_of_a_carrier": {"charge_before": 0, "captures": "electron", "zero_phonon_line_eV": 4.73, "relaxation_energy_eV": 0.88, "mean_phonon_energy_meV": 77, "huang_rhys_factor": 11.4, "classical_barrier_to_nonradiative_capture_eV": 4.2, "emission_peak_if_radiative_eV": 3.85, "emission_width_at_300_K_eV": 0.65}}, "structure": {"cell": {"a": 8.12, "b": 9.717, "c": 4.841}, "sites": [["Ba", "2a", 0, 0, 0], ["Si", "4d", 0, 0.339, 0.4615], ["Si", "8e", 0.1959, 0.3406, 0.9653], ["O", "2b", 0, 0.5, 0.379], ["N", "4c", 0.2282, 0, 0.4356], ["N", "4d", 0, 0.3121, 0.8111], ["N", "8e", 0.1747, 0.2776, 0.3037]], "relaxed_in": "r²SCAN", "starting_structure": "a calculated one from the Materials Project"}, "ground_state": {"method": "r²SCAN", "program": "our DFT code", "energy_above_hull_meV_per_atom": 0, "magnetic_order": "none"}, "notes_on_the_results": {"notes": ["Charges from +1 to −1 were calculated, in a supercell of 64 atoms whose images lie 9.5 Å apart. There, at one mean-value k-point, away from Γ, VASP relaxed seven defect structures with PBEsol, and then, with r²SCAN, the best at each charge that the defect held. A relaxation stops, often at its first step in the second functional, once it is predicted to gain under 4 meV more in the first or 8 meV in the second, and that gain is counted. One that runs out of steps may have up to 50 meV left. The size correction (after Kumagai and Oba) uses a static permittivity of 11.3 to 11.9 by axis. Of two sites it is on the one that is lowest at a charge of −1, by 0.11 eV in PBEsol. Its other charges were started only there, and on another site its levels may differ.", "Aligned by the mean electrostatic potential, HSE06's valence-band top lies 0.66 eV below r²SCAN's, and its conduction-band bottom 0.19 eV above r²SCAN's, whose gap is 4.77 eV with the supercell's settings. Unless it is said below, a deep level stays put while those edges move, so its depth changes by that edge's shift.", "At the level (0/−1) the hole is localised on a single N (one with 2 Ba and 2 Si neighbours). Its energy is taken from the orbital that it empties, in the distorted cell with that orbital filled, since r²SCAN would spread it out, and moves with the valence-band top from r²SCAN to HSE06. It isn't known whether the defect can turn positive, since no starting structure put a second hole into the first one's distortion.", "At a charge of −1, it has 1 O at 1.70 Å and 3 N at 1.81 Å, where Si had 1 O at 1.61 Å and 3 N at 1.72 Å. At a charge of 0 the defect has the localised hole. 62% of its orbital is on one N, with 12% on another N nearby. The first N's 2 bonds to Si, of 1.68 Å, lengthen by 0.06 Å, and its 2 bonds to Ba, of 2.83 to 3.27 Å, change by between −0.08 and +0.38 Å. The N moves 0.23 Å relative to those neighbours.", "At a charge of 0 the defect can capture an electron from the conduction-band bottom, which frees 4.73 eV. The atoms then move, by 3.1 amu^½ Å in mass-weighted distance, and give 0.88 eV to phonons, so the emission peaks at 3.85 eV. Of that relaxation, 0.30 eV is the correction for the cell's size, mostly for the ions' polarisation beyond it. The motion and its forces are only those within the cell. By the forces that set off that motion, the phonons' mean energy is 77 meV, and so the Huang–Rhys factor is 11. That makes the band 0.61 eV wide at half its height in the cold, and 0.65 eV at 300 K. The two states' parabolas cross 4.2 eV up, which is the classical barrier to capture without light. Any error in HSE06's gap passes into these energies. Stiff modes rule the phonons' mean energy, so the Huang–Rhys factor is a lower bound. The electron is taken from its band's edge, though by this method it first traps itself in this crystal, by perhaps 0.47 eV, which would lower the zero-phonon line by as much. In our tests in GaN, this method's emission peaks were 0.15 to 0.9 eV too low.", "By this method a hole also traps itself in the perfect crystal, by 0.46 eV, so no more than the rest of its depth binds it to the defect.", "N₂ and O₂ are taken as no richer than at 1000 K and 1 bar, and all else is at 0 K. With the Fermi level less than 2.60 eV below the conduction-band bottom its energy is below zero, so it would form until it had pushed the Fermi level back.", "Only the nearest neighbours are listed, so longer bonds may be left out. HSE06 often makes so wide a gap too narrow, by a few tenths of an eV or, in the widest, by over 2 eV, so levels may lie further from one edge or both than is given, and one just inside the true gap may be missed. The edges' error also passes into the formation energies of charged states, and of those with a shallow or localised carrier."]}, "run_times": {"this_property": ["Our DFT code, r²SCAN single point (16 atoms, 45 k-points): 7 s on 4 vCPUs (AMD EPYC).", "Our DFT code, HSE06 single point with band energies (16 atoms, 32 k-points, bands at 3 k-points): 35 s on 16 vCPUs (AMD EPYC).", "Our DFT code, r²SCAN single point with band energies (16 atoms, 108 k-points, bands at 4 k-points): 18 s on 4 vCPUs (AMD EPYC).", "Our DFT code, r²SCAN DFPT Γ-point phonons, permittivity and Born charges with their ground state (16 atoms, 45 k-points, further k-points of its own for the field's response): 31 s on 16 vCPUs (AMD EPYC).", "pydefect, finite-size charge corrections, 12 runs: 1 to 3 s each on 4 vCPUs (AMD EPYC), summing to 24 s.", "Its runs, timed or not, include those on the perfect crystal, and any on an element, but not those behind its hull of competing phases."]}}